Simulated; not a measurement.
{"formula": "C12H12HgI2N2", "space_group": "P-1", "property": "Bader charges", "method": {"name": "r²SCAN+rVV10, with Bader's analysis of the density", "program": "our DFT code", "known_error": "In our tests on over 100 crystals, our DFT code's and VASP's mean charges of an element differed by 0.01 e in the median, and by about 0.3 e at most, in perchlorates, where our DFT code's match a calculation with all the electrons."}, "notes": ["Sites are numbered by element in the order of the structure's list, and are given only where an element's atoms differ by 0.05 e or more.", "A Bader charge is not an oxidation state: in a salt it's usually smaller, and in an alloy it also counts how the atoms share the space.", "Our own script averages the atoms' charges, and gives any maximum of the density on a bond between two like atoms of a non-metal or metalloid to those atoms.", "The values leave out spin–orbit coupling.", "The remaining notes are on the crystal's structure and ground state.", "In a crystal of molecules, the gap in r²SCAN+rVV10 was typically 35 to 45% narrower than by G₀W₀ in our tests.", "With spin–orbit coupling a gap in r²SCAN+rVV10 is usually too narrow, so it needn't be nearer the real one than the gap without."], "caution": "The crystal's structure or ground state is in some doubt; see the notes after the results.", "values": {"mean_charges_e": {"N": -1.32, "H": 0.06, "Hg": 0.65, "C": 0.17, "I": -0.4}, "charges_of_unlike_sites_e": {"H1": 0.05, "H2": 0.06, "H3": 0.06, "H4": 0.03, "H5": 0.08, "H6": 0.07, "H7": 0.08, "H8": 0.03, "H9": 0.1, "H10": 0.09, "H11": 0.05, "H12": 0.05, "C1": -0.02, "C2": 0.55, "C3": -0.03, "C4": 0.01, "C5": -0.03, "C6": 0.55, "C7": 0.53, "C8": -0.02, "C9": 0.54, "C10": 0.0, "C11": -0.03, "C12": -0.03}, "mean_basin_volumes_Å3": {"N": 13.4, "H": 6.7, "Hg": 24.7, "C": 9.9, "I": 50.3}}, "structure": {"cell": {"a": 7.862, "b": 10.273, "c": 9.886, "alpha": 69.35, "beta": 86.47, "gamma": 72.94}, "sites": [["N", "2i", 0.164, 0.3009, 0.4148], ["N", "2i", 0.2858, 0.5322, 0.2834], ["H", "2i", -0.0049, 0.1986, 0.9033], ["H", "2i", 0.0742, 0.014, 0.6682], ["H", "2i", 0.1028, 0.1254, 0.4006], ["H", "2i", 0.0982, 0.0195, 0.9048], ["H", "2i", 0.2028, 0.3727, 0.7159], ["H", "2i", 0.2264, 0.1254, 0.9314], ["H", "2i", 0.2531, 0.5632, 0.6117], ["H", "2i", 0.2385, 0.8584, 0.535], ["H", "2i", 0.3718, 0.6651, 0.1001], ["H", "2i", 0.4246, 0.8269, 0.2182], ["H", "2i", 0.4311, 0.8823, 0.4386], ["H", "2i", 0.445, 0.7366, 0.606], ["Hg", "2i", 0.2145, 0.3909, 0.1566], ["C", "2i", 0.1059, 0.1164, 0.6224], ["C", "2i", 0.1223, 0.177, 0.4749], ["C", "2i", 0.1121, 0.1287, 0.8715], ["C", "2i", 0.132, 0.1879, 0.7124], ["C", "2i", 0.1783, 0.3165, 0.648], ["C", "2i", 0.1952, 0.37, 0.4987], ["C", "2i", 0.2537, 0.5016, 0.4247], ["C", "2i", 0.2799, 0.5878, 0.498], ["C", "2i", 0.3467, 0.6454, 0.2138], ["C", "2i", 0.341, 0.7079, 0.4261], ["C", "2i", 0.376, 0.7357, 0.2804], ["C", "2i", 0.3672, 0.8015, 0.5045], ["I", "2i", 0.1611, 0.6231, 0.8811], ["I", "2i", 0.4557, 0.1401, 0.148]], "relaxed_in": "r²SCAN+rVV10", "starting_structure": "a measured one from the Crystallography Open Database"}, "ground_state": {"method": "r²SCAN+rVV10", "program": "our DFT code", "energy_above_hull_meV_per_atom": 178, "magnetic_order": "none"}, "notes_on_the_results": {"notes": ["The remaining notes are on the crystal's structure and ground state.", "The crystal's relaxation moved far from the starting structure.", "Its volume ends 7% smaller and its cell's a ends 7% shorter than in the measured structure from which it began. The calculation leaves out thermal and zero-point expansion."]}, "run_times": {"this_property": ["Our DFT code, r²SCAN+rVV10 single point with Bader charges (58 atoms, 60 k-points): 26 s on 16 vCPUs (AMD EPYC)."]}}